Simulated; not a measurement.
{"formula": "LaAlO3", "space_group": "I4/mcm", "property": "effective masses", "method": {"name": "r²SCAN without spin–orbit coupling or phonons, as the bare bands' conductivity masses, averaged over each edge's carriers at 300 K", "program": "The DFT code and BoltzTraP2 26.3.1", "known_error": "In our tests against HSE06 with spin–orbit coupling, r²SCAN's mean masses were 8% off for the electrons of 12 semiconductors and 13% off for the holes of nine, which were mostly too light."}, "notes": ["A carrier's mass is the harmonic mean over directions.", "The distance to the next band is the least at one k-point, among the states within 0.1 eV of the edge.", "Coordinates of k are in the reciprocal axes of the conventional cell.", "The remaining notes are on the crystal's structure and ground state.", "A measured crystal that otherwise matches it is reported with a distortion to a lower symmetry, which the calculated one lacks.", "The gap in r²SCAN is typically 20 to 30% too narrow, by our tests."], "values": {"electron_mass_mₑ": 0.59, "electron_masses_by_direction_mₑ": {"in the ab plane": 0.63, "along c": 0.54}, "electron_density_of_states_mass_mₑ": 0.58, "effective_density_of_conduction_states_at_300_K_per_cm3": 1.1e+19, "conduction_bottom_at": "Γ", "distance_to_the_next_conduction_band_eV": 0.44, "hole_mass_mₑ": 1.7, "hole_masses_by_direction_mₑ": {"in the ab plane": 1.6, "along c": 2.1}, "hole_density_of_states_mass_mₑ": 2.6, "effective_density_of_valence_states_at_300_K_per_cm3": 1e+20, "valence_top_at": "zone-boundary point k = (0, 0, 1)", "distance_to_the_next_valence_band_eV": 0.01}, "structure": {"cell": {"a": 5.353, "c": 7.608}, "sites": [["La", "4b", 0, 0.5, 0.25], ["Al", "4c", 0, 0, 0], ["O", "4a", 0, 0, 0.25], ["O", "8h", 0.225, 0.725, 0]], "relaxed_in": "r²SCAN", "starting_structure": "a calculated one from the Materials Project"}, "ground_state": {"method": "r²SCAN", "program": "dft", "energy_above_hull_meV_per_atom": 0, "magnetic_order": "none"}, "run_times": {"this_property": ["r²SCAN single point with band energies (10 atoms, 75 k-points, bands at 59 k-points): 7 s on 4 vCPUs (AMD EPYC).", "r²SCAN single point with band energies, 4 runs (10 atoms, 75 k-points): from 6 s (bands at 288 k-points) to 7 s (bands at 320 k-points) on 16 vCPUs (AMD EPYC), summing to 27 s.", "BoltzTraP2, band interpolation and Boltzmann transport (10 atoms, 8 bands, 561 irreducible k-points): 10 s on 4 vCPUs (Intel Xeon).", "Together these used 8.3 vCPU-minutes."]}}